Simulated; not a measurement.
{"title": "On bare amorphous Al₂O₃, one Al atom takes 3 hfac", "sort": "removal by an acid", "process": "A model of a step in thermal atomic layer etching. Materials and reagents are varied systematically, so this pair needn't be a known or workable etch.", "surface": "bare amorphous Al₂O₃. The reacting atom is one of the top Al atoms, chosen for its low coordination. It starts with 3 O as neighbours.", "notation": "Each energy is that of its equation's right side less the left, so it's negative where energy is released. What isn't in square brackets is a gas. hfac is hexafluoroacetylacetonate.", "series": [{"series": "On oxides, a metal atom takes 3 hfac", "what_changes": "the surface", "here": "bare amorphous Al₂O₃"}, {"series": "On bare amorphous Al₂O₃, one Al atom takes 3 of an anionic ligand", "what_changes": "the ligand", "here": "hfac"}, {"series": "On bare amorphous Al₂O₃, one Al atom takes one hfac after another", "what_changes": "their number", "here": 3}, {"series": "On oxides, a metal atom takes as many hfac as its valence", "what_changes": "the surface", "here": "bare amorphous Al₂O₃"}], "method": {"slab": "The slab was cut from a glass that the learned potential PET-MAD-S 1.6 quenched from the melt, and that r²SCAN+rVV10 relaxed to zero stress. Its lower part is held, and carries three split water molecules. That potential placed the water, and annealed the slab, and r²SCAN+rVV10 then chose among several forms. For this record DFT relaxed all but the 52 held atoms of the slab's 99 (Al₃₆H₆O₅₇), in a periodic cell of 10.36 by 10.70 Å at 90° (1.11 nm²) that is 30 Å high.", "dft": "Plane-wave PAW DFT in our DFT code, with a cutoff of 570 eV (around which the plane waves fade out), the Γ point alone, Gaussian smearing of 0.02 eV and a dipole correction. Each gas is one molecule in a box, at the same cutoff. Structures were converged on r²SCAN+rVV10's own forces, to 0.03 eV/Å unless a doubt says otherwise, by our optimiser, in which a learned potential only chooses the next point. Each energy is then a single point with a search for lower electronic states, magnetic ones included. The values in HSE06-D3(BJ), rev-vdW-DF2, RPBE and ωB97M-V are such single points on r²SCAN+rVV10's structures, and not those methods' own minima or saddles. RPBE has no dispersion term, so can put a state that dispersion binds, as it does a large adsorbed molecule, far too high.", "search": "Each changed surface was searched with the potential PET-MAD-S 1.6, learned from r²SCAN without spin, with D3(BJ) added, in 528 to 624 relaxations from random starts, short hot dynamics, ligands placed anew, hops of anions and hops of protons. Only forms in which every ligand is whole and bonded to the reacting atom, and no other metal atom has moved by over 1.6 Å, were counted. Those counts include a deeper search, from new starts and with more moves of anions, for the surface with 2 hfac on its Al atom and 2 H on its O atoms, the surface with 3 hfac on its Al atom and 3 H on its O atoms and the surface without its Al atom and with 3 H in its place. The vacancy was also searched without the limit on moves, which gained 0.1 eV at most. More starts were then made from these states' forms and their relatives' (with other ligands, or more or fewer, on this slab or a like one), and most were first relaxed and ranked with a second learned potential. Such a start led DFT to the given form of [the surface with 2 hfac on its Al atom and 2 H on its O atoms]. This record's counts and times leave out that ranking, and the starts that weren't kept. Molecules' shapes and spins were searched with the learned potential OrbMol-v2. DFT relaxed the lowest one or few of each, and its own lowest is given. A lower form may exist."}, "known_errors": ["This sort missed our check against whether acetylacetone etches oxide powders continuously, a little or not at all, which tests only an order. Over 9 cases, the energy of an atom's whole removal from one flat face in r²SCAN+rVV10 put 7 of 20 like pairs (35%) in the measured order, where the mark was 75% and chance gives 50%. So these energies alone don't tell which oxides an acid etches. No other acid was tested. Split afterwards, 4 of 6 pairs of one valence were right, but only 3 of the other 14. The likely reason is that these energies lack the entropy of the gas that is used up, and so favour a metal that takes more ligands.", "A search with twice the effort and another seed led DFT to a form of one of the changed surfaces over 0.1 eV lower in 11 of 46 repeated cases (by up to 1.33 eV). Those repeats were made without any deeper search. On halides, slabs with 1.5 to 2.1 times the atoms changed 12 cases' energies by 0.076 eV on average (2.1% of their mean size), and by at most 0.22. VASP, on the same structures and where it found the same total moments, changed 26 cases' energies by 0.035 eV on average (1.3% of their mean size), and by at most 0.18. A finer k-mesh changed 24 cases' energies by 0.007 eV on average (0.2% of their mean size), and by at most 0.08.", "With two or more ligands on the atom, one search alone can miss a far lower form. ", "Molecules and crystals passed our check of the changes between like cases, against measured or tabulated enthalpies, which include the vibrations that these energies lack. r²SCAN+rVV10's mean errors, with their shares of the enthalpies' mean size, were 0.17 eV (5%) for 19 sublimations of halides, 0.10 eV (9%) for 13 gaseous dimers and adducts, 0.31 eV (33%) for 9 gas reactions that each exchange two to four F for Cl (half of it from InF₃ alone) and 0.33 eV (35%) for 4 reactions that form gaseous acetylacetonates. In the first two groups its values mostly lie above the enthalpies. On r²SCAN+rVV10's structures the four shares were 4, 8, 50 and 52% in HSE06-D3(BJ); 11, 10, 39 and 46% in rev-vdW-DF2; 43, 42, 41 and 53% in RPBE; 4, 5, 35 and 24% in ωB97M-V.", "Energies are electronic ones, extrapolated to no smearing, with no zero-point, thermal or entropy terms and no spin–orbit coupling. They hold for this slab and coverage, and the slab's size wasn't varied for this case.", "These are differences between minima. No barrier was calculated, nor any decomposition of the ligands, and each gas is the one written molecule, though some would condense or form larger ones."], "doubts": ["This is one patch of 1.1 nm² of one glass, whose sites differ from each other and from other patches'.", "Some of these results are doubtful; see the notes after them."], "values": [{"quantity": "energy to take up the last ligand from its acid", "definition": "[the surface with 2 hfac on its Al atom and 2 H on its O atoms] + Hhfac → [the surface with 3 hfac on its Al atom and 3 H on its O atoms]", "eV": {"r²SCAN+rVV10": -1.08, "HSE06-D3(BJ)": -0.71, "rev-vdW-DF2": -0.89, "RPBE": 0.26, "ωB97M-V": -1.07}, "agreement": "The 4 methods with dispersion agree on the sign, and span 0.37 eV, or 34% of r²SCAN+rVV10's value. RPBE, without dispersion, has the opposite sign to r²SCAN+rVV10."}, {"quantity": "energy for the atom to leave with its ligands", "definition": "[the surface with 3 hfac on its Al atom and 3 H on its O atoms] → [the surface without its Al atom and with 3 H in its place] + Al(hfac)₃", "eV": {"r²SCAN+rVV10": 2.28, "HSE06-D3(BJ)": 1.94, "rev-vdW-DF2": 1.8, "RPBE": -0.78, "ωB97M-V": 2.35}, "agreement": "The 4 methods with dispersion agree on the sign, and span 0.55 eV, or 24% of r²SCAN+rVV10's value. RPBE, without dispersion, has the opposite sign to r²SCAN+rVV10."}, {"quantity": "energy of the whole removal from this site", "definition": "[the starting surface] + 3 Hhfac → [the surface without its Al atom and with 3 H in its place] + Al(hfac)₃", "eV": {"r²SCAN+rVV10": -4.29, "HSE06-D3(BJ)": -3.92, "rev-vdW-DF2": -3.82, "RPBE": -2.87, "ωB97M-V": -4.17}, "agreement": "The 4 methods with dispersion agree on the sign, and span 0.47 eV, or 11% of r²SCAN+rVV10's value. RPBE, without dispersion, has the same sign as r²SCAN+rVV10."}], "notes": ["In the search for the surface with 3 hfac on its Al atom and 3 H on its O atoms, the learned potential met a form 0.53 eV below its own lowest, in which a ligand was no longer bonded to the reacting atom, and which DFT didn't calculate. That form was passed over, so the state may be metastable.", "With 3 hfac, the Al atom has moved 3.5 Å from its site, and is already partly removed.", "Around the vacancy, 1 of the surface's own O has changed site. That state's energy includes this, on which the methods can differ much."], "states": {"about": "All of these are r²SCAN+rVV10's, unless a key names another method. An atom's number is its place in the cell, and a bonded neighbour is any atom within about 1.3 times the sum of the covalent radii. A slab's gap and edges are those of the whole thin slab at its k-points, surface states and underside included, so they aren't the material's own. Where a molecule has no bound empty level, its LUMO is a state of its box. The dipole is the whole cell's, and is positive where its positive end is on top. Numbers differ from state to state. Positions are those of the reacting atom, its ligands and their bonded neighbours, or of the atoms around a vacancy, with the vacuum along +z.", "each": [{"state": "the starting surface", "formula": "Al₃₆H₆O₅₇", "bonded_neighbours_Å": {"Al88": "O71 1.67, O82 1.67, O61 1.76"}, "bonds_that_tie_it_to_the_surface_Å": {"Al88": [1.67, 1.67, 1.76]}, "bader_charges_e": {"Al88": 2.54}, "gap_eV": {"r²SCAN+rVV10": 4.33, "HSE06-D3(BJ)": 5.39}, "band_edges_from_the_vacuum_eV": {"r²SCAN+rVV10": {"highest_filled": -7.2, "lowest_empty": -2.87}, "HSE06-D3(BJ)": {"highest_filled": -8.03, "lowest_empty": -2.64}}, "dipole_e_Å": -0.65, "positions_Å": "O61 0.70 5.59 14.79; O71 -1.60 6.80 16.09; O82 1.18 8.15 15.52; Al88 -0.02 6.99 15.59"}, {"state": "the surface with 2 hfac on its Al atom and 2 H on its O atoms", "formula": "Al₃₆C₁₀H₁₀O₆₁F₁₂", "other_starts_relaxed_by_dft_lie_higher_by_eV": [0.46, 0.46, 0.5, 0.58], "bonded_neighbours_Å": {"Al88": "O61 1.82, O71 1.86, O128 1.91, O116 1.92, O82 2.00, O102 2.02", "H100": "O82 0.97", "H101": "O71 0.96"}, "bonds_that_tie_it_to_the_surface_Å": {"Al88": [1.82, 1.86, 2.0]}, "ligands'_bonds_to_metal_atoms_Å": ["hfac: O102–Al88 2.02, O114–Al75 1.81", "hfac: O116–Al88 1.92, O128–Al88 1.91"], "rise_from_its_starting_place_Å": 0.8, "bader_charges_e": {"Al88": 2.62, "O102": -1.27, "O114": -1.35, "O116": -1.29, "O128": -1.3, "sum over the ligands": -1.82}, "gap_eV": {"r²SCAN+rVV10": 2.46, "HSE06-D3(BJ)": 3.65}, "dipole_e_Å": -0.16}, {"state": "the surface with 3 hfac on its Al atom and 3 H on its O atoms", "formula": "Al₃₆C₁₅H₁₂O₆₃F₁₈", "other_starts_relaxed_by_dft_lie_higher_by_eV": [0.14, 0.22, 0.33, 0.42], "bonded_neighbours_Å": {"Al88": "O71 1.84, O143 1.86, O90 1.89, O100 1.90, O129 1.91, O112 1.92", "H114": "O82 0.96", "H115": "O61 1.00", "H116": "O71 0.96"}, "bonds_that_tie_it_to_the_surface_Å": {"Al88": [1.84, 1.89]}, "ligands'_bonds_to_metal_atoms_Å": ["hfac: O100–Al88 1.90, O112–Al88 1.92", "hfac: O117–Al75 1.88, O129–Al88 1.91", "hfac: O131–Al75 1.86, O143–Al88 1.86"], "rise_from_its_starting_place_Å": 2.02, "bader_charges_e": {"Al88": 2.62, "O100": -1.29, "O112": -1.29, "O117": -1.34, "O129": -1.3, "O131": -1.32, "O143": -1.33, "sum over the ligands": -2.73}, "gap_eV": {"r²SCAN+rVV10": 2.58, "HSE06-D3(BJ)": 3.79}, "band_edges_from_the_vacuum_eV": {"r²SCAN+rVV10": {"highest_filled": -6.88, "lowest_empty": -4.3}, "HSE06-D3(BJ)": {"highest_filled": -7.73, "lowest_empty": -3.94}}, "dipole_e_Å": -0.31, "positions_Å": "O61 0.71 5.61 14.78; O71 -2.33 6.39 16.62; Al75 -1.22 2.50 15.59; O82 1.30 -2.69 15.46; Al88 -1.90 4.90 17.61; O90 -1.69 4.22 15.86; O100 -0.09 5.44 17.83; C101 0.30 6.46 18.46; C102 1.82 6.67 18.49; F103 2.43 6.04 17.50; F104 2.27 6.16 19.66; F105 2.15 7.96 18.46; C106 -0.47 7.30 19.27; C107 -1.74 6.89 19.64; C108 -2.50 7.63 20.74; F109 -3.69 8.05 20.27; F110 -1.84 8.70 21.19; F111 -2.73 6.81 21.77; O112 -2.35 5.88 19.20; H113 -0.01 8.16 19.74; H114 0.80 -1.90 15.68; H115 0.55 6.56 15.04; H116 -2.90 7.10 16.91; O117 -2.73 1.88 16.53; C118 -3.39 1.41 17.49; C119 -3.14 -0.07 17.87; F120 -4.26 -0.79 17.85; F121 -2.25 -0.65 17.05; F122 -2.63 -0.13 19.12; C123 -4.32 2.09 18.27; C124 -4.45 3.48 18.25; C125 -5.62 4.06 19.07; F126 -5.54 3.64 20.35; F127 -5.59 5.38 19.06; F128 -6.80 3.64 18.58; O129 -3.72 4.32 17.69; H130 -4.94 1.52 18.94; O131 0.08 2.08 16.84; C132 0.71 1.79 17.88; C133 1.92 0.88 17.61; F134 1.47 -0.30 17.14; F135 2.73 1.42 16.71; F136 2.64 0.62 18.72; C137 0.41 2.14 19.19; C138 -0.68 2.94 19.47; C139 -0.96 3.35 20.93; F140 -0.46 4.59 21.13; F141 -2.26 3.38 21.17; F142 -0.37 2.53 21.81; O143 -1.49 3.40 18.62; H144 1.05 1.79 19.99"}, {"state": "Hhfac", "formula": "C₅H₂O₂F₆", "bonded_neighbours_Å": {"H1": "O14 1.01"}, "bader_charges_e": {"H1": 0.65, "O14": -1.16}}, {"state": "the surface without its Al atom and with 3 H in its place", "formula": "Al₃₅H₉O₅₇", "other_starts_relaxed_by_dft_lie_higher_by_eV": [0.63, 0.64, 0.72, 0.78, 0.79], "bonded_neighbours_Å": {"H99": "O71 0.96", "H100": "O82 1.01", "H101": "O61 0.96", "O61": "H101 0.96, Al73 1.76", "O82": "H100 1.01, Al80 1.75, Al54 1.78", "Al54": "O79 1.78, O82 1.78, O56 1.88, O42 1.93, O89 1.96", "Al80": "O69 1.67, O82 1.75, O46 1.79, O76 1.82", "Al73": "O85 1.70, O61 1.76, O57 1.81, O76 1.83", "Al88": "O89 1.73, O56 1.75, O81 1.78, O78 1.82", "Al75": "O89 1.80, O71 1.81, O77 1.82, O79 1.85, O67 1.91", "Al63": "O48 1.81, O79 1.82, O66 1.86, O52 1.86, O77 1.94"}, "gap_eV": {"r²SCAN+rVV10": 4.41, "HSE06-D3(BJ)": 5.43}, "dipole_e_Å": -0.17, "positions_Å": "Al54 9.90 4.70 13.91; O61 11.55 8.04 15.50; Al63 10.73 1.31 13.69; O71 7.02 2.21 15.61; Al73 13.11 8.31 14.74; Al75 8.63 2.67 14.93; Al80 12.75 5.33 14.39; O82 11.09 5.69 14.79; Al88 7.49 5.47 14.79; H99 6.67 2.26 16.50; H100 10.97 6.64 15.09; H101 11.05 8.84 15.70"}, {"state": "Al(hfac)₃", "formula": "AlC₁₅H₃O₆F₁₈", "bonded_neighbours_Å": {"Al1": "O16 1.88, O28 1.88, O14 1.88, O42 1.88, O2 1.88, O30 1.88"}, "bader_charges_e": {"Al1": 2.62, "O2": -1.29, "O14": -1.29, "O16": -1.29, "O28": -1.29, "O30": -1.29, "O42": -1.29}, "homo_lumo_gap_eV": {"r²SCAN+rVV10": 3.22, "HSE06-D3(BJ)": 4.06}, "positions_Å": "Al1 10.57 10.66 10.75; O2 9.05 9.56 10.57; C3 8.79 8.75 9.65; C4 7.54 7.91 9.91; F5 7.70 7.19 11.03; F6 6.48 8.70 10.07; F7 7.28 7.05 8.91; C8 9.52 8.56 8.48; C9 10.66 9.33 8.25; C10 11.44 9.17 6.94; F11 11.50 10.34 6.30; F12 12.69 8.77 7.20; F13 10.88 8.27 6.12; O14 11.14 10.20 9.03; H15 9.20 7.84 7.75; O16 9.60 12.11 10.07; C17 9.97 13.31 9.95; C18 8.89 14.23 9.38; F19 8.50 13.79 8.17; F20 7.82 14.23 10.18; F21 9.31 15.49 9.25; C22 11.22 13.82 10.28; C23 12.20 12.97 10.76; C24 13.59 13.53 11.11; F25 13.89 13.26 12.38; F26 14.52 12.95 10.33; F27 13.67 14.85 10.93; O28 12.09 11.73 10.96; H29 11.43 14.87 10.14; O30 11.52 9.18 11.43; C31 11.49 8.72 12.61; C32 12.27 7.41 12.77; F33 12.21 6.93 14.01; F34 13.56 7.60 12.45; F35 11.77 6.48 11.94; C36 10.84 9.28 13.70; C37 10.14 10.47 13.55; C38 9.48 11.13 14.76; F39 9.65 10.42 15.88; F40 8.16 11.26 14.55; F41 9.99 12.35 14.96; O42 10.00 11.13 12.48; H43 10.89 8.80 14.67"}]}, "notes_on_the_results": {"doubts": ["In the surface with 3 hfac on its Al atom and 3 H on its O atoms the ligands come within 2.7 Å of their periodic images, so its energy is that of a crowded layer."]}, "run_times": ["r²SCAN+rVV10 relaxation in our DFT code, with the learned potential PET-MAD choosing the steps, 23 runs (99 to 144 atoms): 27 to 400 s each on 16 vCPUs (AMD EPYC, AMD EPYC 9755, Intel Xeon, Intel Xeon 6975P-C).", "r²SCAN+rVV10 single point in our DFT code, with a search for lower electronic states, 23 runs (99 to 144 atoms): 37 to 323 s each on 16 vCPUs (AMD EPYC, AMD EPYC 9755, Intel Xeon).", "search for low forms with the learned potential PET-MAD and D3(BJ), 9 runs (101 to 144 atoms): 1,222 to 6,355 s each on 16 vCPUs (AMD EPYC, Intel Xeon).", "search for low forms with the learned potential PET-MAD and D3(BJ), 2 runs (99 atoms): 2,168 to 2,262 s each on 32 vCPUs (AMD EPYC).", "rev-vdW-DF2 single point in our DFT code, with a search for lower electronic states, 5 runs (99 to 144 atoms): 28 to 135 s each on 16 vCPUs (AMD EPYC, AMD EPYC 9755, Intel Xeon).", "RPBE single point in our DFT code, with a search for lower electronic states, 5 runs (99 to 144 atoms): 36 to 123 s each on 16 vCPUs (AMD EPYC, AMD EPYC 9755, Intel Xeon).", "HSE06-D3(BJ) single point in our DFT code, with a search for lower electronic states (99 atoms): 18 s on one H200.", "ωB97M-V single point in our DFT code, with a search for lower electronic states (99 atoms): 24 s on one H200.", "HSE06-D3(BJ) single point in our DFT code, with a search for lower electronic states (129 atoms): 15 s on one H100.", "ωB97M-V single point in our DFT code, with a search for lower electronic states (129 atoms): 30 s on one H100.", "HSE06-D3(BJ) single point in our DFT code, with a search for lower electronic states, 3 runs (101 to 144 atoms): 112 to 171 s each on 16 vCPUs (AMD EPYC).", "ωB97M-V single point in our DFT code, with a search for lower electronic states, 3 runs (101 to 144 atoms): 477 to 1,142 s each on 16 vCPUs (AMD EPYC, Intel Xeon).", "search for a molecule's low forms with the learned potential OrbMol-v2, 2 runs (15 to 43 atoms): 82 to 205 s each on 8 vCPUs (AMD EPYC, Intel Xeon).", "r²SCAN+rVV10 relaxation of a molecule in our DFT code, with the learned potential OrbMol-v2 choosing the steps, 2 runs (15 to 43 atoms): 27 to 61 s each on 16 vCPUs (AMD EPYC).", "r²SCAN+rVV10 single point of a molecule in our DFT code, with a search for lower electronic states, 2 runs (15 to 43 atoms): 29 to 72 s each on 16 vCPUs (AMD EPYC).", "rev-vdW-DF2 single point of a molecule in our DFT code, with a search for lower electronic states, 2 runs (15 to 43 atoms): 20 to 44 s each on 16 vCPUs (AMD EPYC).", "RPBE single point of a molecule in our DFT code, with a search for lower electronic states, 2 runs (15 to 43 atoms): 13 to 28 s each on 16 vCPUs (AMD EPYC).", "HSE06-D3(BJ) single point of a molecule in our DFT code, with a search for lower electronic states, 2 runs (15 to 43 atoms): 19 to 20 s each on one H200.", "ωB97M-V single point of a molecule in our DFT code, with a search for lower electronic states, 2 runs (15 to 43 atoms): 22 to 32 s each on one H200."]}